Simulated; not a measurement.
{"formula": "Rb2PdSnBr6", "space_group": "Fm-3m", "property": "magnetic ground state among collinear orders", "method": {"name": "r²SCAN+rVV10", "program": "dft", "known_error": "On oxides and halides that come out as metals without a U in our tests, it told rightly whether a magnet has a net moment or is an antiferromagnet in 25 of 44, and gave moments to 32 of 38 that have no magnetic order. Its competing phases and elements may have used any of our builds. Put on one zero, their energies agreed within 0.13 meV per atom in nine of ten, but about one magnetic run in fifty ended in another state."}, "notes": ["The moments are spins alone, and a site's is that within a sphere whose radius is about 0.4 of its atom's shortest bond.", "The values with spin–orbit coupling rest on a further run, with no atom moved and the spins started along c. All the others leave it out.", "Without a U, r²SCAN+rVV10 can turn an insulating oxide or halide with moments into a metal.", "r²SCAN+rVV10 can give a metal moments that are too large, or that the real one lacks, and can choose the wrong order."], "caution": "Some of these results are doubtful; see the notes after them.", "values": {"magnetic_order": "antiferromagnetic", "kind_of_order_is_decided_in_this_method": true, "net_moment_μB_per_formula_unit": 0.0, "site_moments_μB": {"Pd": [0.59, -0.59]}, "with_spin_orbit": {"sizes_of_spin_moments_μB": {"Pd": 0.56}}, "without_it_on_the_same_k_points": {"sizes_of_spin_moments_μB": {"Pd": 0.57}}, "list_of_orders": [{"order": "no moments", "energy_meV_per_magnetic_atom": -25}, {"order": "the ground state's order (spins opposed in half of the Pd–Pd pairs at 7.64 Å)", "energy_meV_per_magnetic_atom": -22}, {"order": "parallel spins (0.4 μB on Pd)", "energy_meV_per_magnetic_atom": 0}]}, "structure": {"cell": {"a": 10.845}, "sites": [["Rb", "8c", 0.25, 0.25, 0.25], ["Pd", "4a", 0, 0, 0], ["Sn", "4b", 0.5, 0.5, 0.5], ["Br", "24e", 0.2428, 0, 0]], "relaxed_in": "r²SCAN+rVV10", "starting_structure": "a calculated one from the Open Quantum Materials Database"}, "ground_state": {"method": "r²SCAN+rVV10", "program": "dft", "energy_above_hull_meV_per_atom": 87}, "notes_on_the_results": {"notes": ["By their coarse meshes of k-points, the list's energies can be several meV off.", "Spins are opposed in half of the Pd–Pd pairs at 7.67 Å and in all at 10.84 Å. The spins form alternating (111) layers, 6.3 Å apart.", "This is the lowest state found from eight collinear starts. The list's distances and energies, per Pd, are from rougher runs with fewer k-points, on the structure relaxed from parallel spins. With the two compared states relaxed and with the full k-points, this state lies 5.7 meV per Pd below parallel spins.", "In its magnetic order, a distortion shifts atoms by up to 0.01 Å, which is averaged out in the structure that is given."]}}